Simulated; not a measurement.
{"formula": "La6CBi2", "space_group": "Fm-3m", "property": "relaxed structure and formation energy", "method": {"name": "r²SCAN+rVV10", "program": "our DFT code", "known_error": "On compounds with a large volume per atom in our tests, it missed measured formation enthalpies by 0.06 eV per atom and volumes by 1.7% on average. Its competing phases and elements may have used any of our builds. Put on one zero, their energies agreed within 0.13 meV per atom in nine of ten, but about one magnetic run in fifty ended in another state."}, "notes": ["A learned potential took the relaxation's first steps, and DFT finished it. No distortion of lower symmetry was looked for, except any that an order of spins or orbitals brings, so the crystal may be unstable against one.", "The values with spin–orbit coupling rest on a further run, with no atom moved and the spins started along c. All the others leave it out. In our tests on six compounds, our DFT code and VASP differed by 0.01 eV per atom on average in the coupling's effect on the formation energy.", "The hull is built from a list of measured and predicted phases of these elements, in the same method. Most of those were relaxed by a learned potential and then loosely by DFT, which in a few left the potential's cell as it was.", "Without spin–orbit coupling, which lowers free atoms of Tl, Pb, Bi and Po, the cohesive energy is too high.", "The states at the Fermi level are averaged over about 0.1 eV.", "Our list of phases has no other structure of this formula, so none was compared."], "caution": "Some of these results are doubtful; see the notes after them.", "values": {"formation_energy_eV_per_atom": -0.619, "energy_above_hull_meV_per_atom": 74, "cohesive_energy_eV_per_atom": 4.86, "band_gap_eV": 0.0, "states_at_fermi_level_per_eV_per_atom": 0.91, "unenhanced_sommerfeld_coefficient_mJ_per_K2_per_mol_of_atoms": 2.15, "density_g_per_cm3": 7.85, "volume_Å3_per_atom": 29.71, "magnetic_order": "ferromagnetic", "kind_of_order_is_decided_in_this_method": false, "net_moment_μB_per_formula_unit": 2.91, "formation_energy_with_spin_orbit_eV_per_atom": -0.6, "band_gap_with_spin_orbit_eV": 0.0, "dimensions_of_bonding": 3, "is_polar": false, "nearest_neighbours_Å": {"La–C": 2.53, "La–Bi": 3.62}, "neighbours": {"La": "1 C at 2.53 Å, 8 La (4 at 3.57 and 4 at 3.66 Å) and 4 Bi at 3.62 Å", "C": "6 La at 2.53 Å [CLa₆ octahedron]", "Bi": "12 La at 3.62 Å [cuboctahedron]"}, "lowest_mixture_of_other_formulas": [{"formula": "La2Bi", "space_group": "I4/mmm", "share_of_atoms": 0.667, "formation_energy_eV_per_atom": -0.93, "structure_is_from": "the Materials Project"}, {"formula": "La2C", "space_group": "R-3m", "share_of_atoms": 0.333, "formation_energy_eV_per_atom": -0.22, "structure_is_by_analogy": true}], "energy_above_that_mixture_meV_per_atom": 74}, "structure": {"cell": {"a": 10.227}, "sites": [["La", "24e", 0.247, 0, 0], ["C", "4a", 0, 0, 0], ["Bi", "8c", 0.25, 0.25, 0.25]], "relaxed_in": "r²SCAN+rVV10", "before_relaxation": {"source": "a calculated one from the Alexandria database", "space_group": "Fm-3m", "cell": {"a": 10.302}, "sites": [["La", "24e", 0.2461, 0, 0], ["C", "4a", 0, 0, 0], ["Bi", "8c", 0.25, 0.25, 0.25]]}}, "notes_on_the_results": {"notes": ["In a separate calculation of its elastic constants at 0 K, a strain lowered the structure's energy, so it came out mechanically unstable. These values are for it undistorted.", "The formation energy is relative to double hcp La, graphite and rhombohedral Bi.", "The magnetic order is undecided, since a rougher run with opposed spins, which are slight within the atomic spheres, ended near or below parallel spins and wasn't followed up. DFT often gives a metal weak moments that the real one lacks, so this one's may not be real.", "Its states at the Fermi level have no value with spin–orbit coupling, since the ground state and the further runs with it and without it don't all have the same net moment, which may or may not be the coupling's doing."]}, "run_times": {"relaxation_and_ground_state": ["The learned potential PET-MAD, first guess at the structure, which DFT may not use (9 atoms): 10 s on 4 vCPUs (Intel Xeon).", "Our DFT code, r²SCAN+rVV10 single point, 6 runs (9 atoms): from 10 s (6×6×6 k-mesh, light settings) to 41 s (6×6×6 k-mesh, spin-polarised, light settings) on 4 vCPUs (AMD EPYC), summing to 2.2 min.", "Our DFT code, r²SCAN+rVV10 single point, 4 runs (spin-polarised, light settings): from 14 s to 19 s (both of those: 18 atoms, 108 k-points) on 16 vCPUs (AMD EPYC), summing to 67 s.", "Our DFT code, r²SCAN+rVV10 relaxation (9 atoms, 5×5×5 k-mesh, spin-polarised, 5 steps): 14 s on 16 vCPUs (AMD EPYC).", "Our DFT code, r²SCAN+rVV10 relaxation (9 atoms, 5×5×5 k-mesh, 4 steps): 14 s on 4 vCPUs (AMD EPYC).", "Our DFT code, r²SCAN+rVV10 single point with band energies (9 atoms, 7×7×7 k-mesh, bands at 47 k-points, spin-polarised): 22 s on 16 vCPUs (AMD EPYC).", "Our DFT code, r²SCAN+rVV10 single point with density of states (9 atoms, 4×4×4 k-mesh, 8×8×8 k-mesh for the density of states, spin-polarised): 12 s on 16 vCPUs (AMD EPYC).", "Our DFT code, r²SCAN+rVV10+SOC single point with density of states (9 atoms, 4×4×4 k-mesh, 8×8×8 k-mesh for the density of states): 53 s on 16 vCPUs (AMD EPYC).", "Together these used 55 vCPU-minutes."]}}